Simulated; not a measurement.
{"formula": "MgTi2O2(PO4)2", "space_group": "P2_1/c", "property": "spin–orbit splittings at the band edges", "method": {"name": "r²SCAN with spin–orbit coupling", "program": "dft", "known_error": "In our tests on 11 semiconductors with no atom heavier than tellurium, r²SCAN's split-off energies were typically 5% under the measured ones (in Carrier and Wei, arXiv:cond-mat/0403409), while its gaps are usually too narrow, and its spin splittings have had only one test against measurement (Sakano et al., arXiv:1205.3005)."}, "notes": ["The bands, and so the gap, were made self-consistent with spin–orbit coupling, with no atom moved.", "The crystal has an inversion, which with time reversal keeps every level twofold, so no band's spins are split.", "Coordinates of k are in the reciprocal axes of the conventional cell.", "The remaining notes are on the crystal's structure and ground state.", "In a wide-gap oxide of Ti, V, Nb, Ta, Mo or W, the gap in r²SCAN is typically 0 to 15% below the measured edge of absorption, by our tests."], "values": {"r²SCAN_gap_without_the_coupling_eV": 3.69, "r²SCAN_gap_with_the_coupling_eV": 3.69, "valence_top_at": "near k = (0.5, 0.42, 0)", "conduction_bottom_at": "Γ", "valence_spin_splitting_meV": 0, "valence_spin_splitting_coefficient_α_eV_Å": 0, "conduction_spin_splitting_meV": 0, "conduction_spin_splitting_coefficient_α_eV_Å": 0}, "measured": ["Measured: band gap 3.37 eV (powder, diffuse reflectance)."], "structure": {"cell": {"a": 7.36, "b": 7.404, "c": 7.323, "beta": 119.47}, "sites": [["Mg", "2a", 0, 0, 0], ["Ti", "4e", 0.2665, 0.2225, 0.793], ["P", "4e", 0.2444, 0.6216, 0.9947], ["O", "4e", 0.0593, 0.7481, 0.4134], ["O", "4e", 0.2139, 0.0034, 0.3136], ["O", "4e", 0.2313, 0.1607, 1.0015], ["O", "4e", 0.2592, 0.5083, 0.1768], ["O", "4e", 0.443, 0.7336, 0.0716]], "relaxed_in": "r²SCAN", "starting_structure": "a calculated one from the Materials Project"}, "ground_state": {"method": "r²SCAN", "program": "dft", "energy_above_hull_meV_per_atom": 0, "magnetic_order": "none"}, "notes_on_the_results": {"notes": ["Without the coupling, neither edge is a threefold level that lies clear of the other bands, so no split-off energy is given."]}, "run_times": {"this_property": ["r²SCAN+SOC single point with band energies (30 atoms, 36 k-points, with a search for the band edges over many further k-points): 25 s on 16 vCPUs (AMD EPYC)."]}}